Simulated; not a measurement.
{"formula": "YbAg3Al2", "space_group": "Cmmm", "property": "orbital make-up of the electronic states", "method": {"name": "r²SCAN, with Löwdin's projections of the states", "program": "our DFT code", "known_error": "In our tests on 61 crystals, our DFT code and VASP agreed within 0.05 eV on a centre and 1 point on a share nine times in ten, but another choice of orbitals often changes a share by 10 to 60% of itself, and typically moves a centre by 0.1 eV, or by 0.3 for an early metal's d and 0.7 for a metal's p."}, "notes": ["Our DFT code projects the states on free atoms' orbitals, made orthogonal by Löwdin's method, and our own script averages over energy, so counts and shares are approximate.", "A shell's centre is the mean energy of the middle 80% of its filled states, over all its element's atoms, and its marks are the means around their 10% and 90% points. Its count includes its share of the bonds, so a formally empty shell has one too.", "Energies are from the Fermi level, and states are counted down to −12 eV, or −17 for Yb 5d and Al 3p. A shell may have gaps between its marks, so its centre is a mean and needn't be a level. Weight in a distant band can pull a mark far out, and the centre too.", "Densities of states are of both spins, and are converged to about 5%, except beside narrow peaks and in dips. Those at the Fermi level are averaged over about 0.1 eV, so beside a steep edge they take in its tail.", "The rest of the states lies in shells that aren't named, such as most elements' outer s, or in no orbital, as between the atoms. Most metals' empty p shells aren't projected on, so their neighbours' counts and shares take in part of that weight.", "The d shell of Yb is wide enough to take in part of the neighbours' states, so its weight in the filled states and at the Fermi level can be too high.", "These states are calculated without spin–orbit coupling, which would split Yb 4f.", "The remaining notes are on the crystal's structure and ground state.", "r²SCAN binds trivalent Yb too weakly, by about 0.6 eV for each Yb atom beyond its usual error, and divalent YbCl₂ by 0.4, in our tests against measurement. It also puts Yb's filled 4f levels too high, which narrows the gap of a compound of divalent Yb or closes it."], "caution": "The crystal's structure or ground state is in some doubt; see the notes after the results.", "values": {"filled_shells": {"Yb 5d": {"electrons_per_atom": 1.9, "centre_eV": -3.04, "lower_mark_eV": -7.3, "upper_mark_eV": -0.3}, "Yb 4f": {"electrons_per_atom": 13.7, "centre_eV": -0.24, "lower_mark_eV": -0.3, "upper_mark_eV": -0.2}, "Ag 4d": {"electrons_per_atom": 9.7, "centre_eV": -5.51, "lower_mark_eV": -6.5, "upper_mark_eV": -4.3}, "Al 3p": {"electrons_per_atom": 2.6, "centre_eV": -3.16, "lower_mark_eV": -7.0, "upper_mark_eV": -0.6}}, "states_at_the_fermi_level_per_eV_per_atom": 0.57, "mean_states_per_eV_per_atom_in_ranges_from_the_fermi_level": {"−1.5 to 0 eV": 1.91, "−0.3 to 0 eV": 7.32, "0 to 0.3 eV": 0.44, "0 to 1.5 eV": 0.31}, "shares_at_the_fermi_level_percent": {"Yb 4f": 50, "Al 3p": 20, "Yb 5d": 15, "Ag 4d": 4, "the rest": 12}, "states_at_the_fermi_level_per_eV_per_atom_of_its_element": {"Yb 5d": 0.51, "Yb 4f": 1.69, "Ag 4d": 0.044, "Al 3p": 0.34}}, "structure": {"cell": {"a": 5.353, "b": 9.573, "c": 4.499}, "sites": [["Yb", "2a", 0, 0, 0], ["Ag", "2c", 0.5, 0, 0.5], ["Ag", "4i", 0, 0.3216, 0], ["Al", "4f", 0.25, 0.25, 0.5]], "relaxed_in": "r²SCAN", "starting_structure": "a guess, made by putting other elements into another crystal's structure, and relaxing or resizing it with learned potentials"}, "ground_state": {"method": "r²SCAN", "program": "our DFT code", "energy_above_hull_meV_per_atom": 0, "magnetic_order": "none"}, "notes_on_the_results": {"notes": ["Within 1.5 eV of the Fermi level the density of states, per eV and atom and averaged over about 0.1 eV, is highest (11.30) at −0.25 eV. It stays above half of that from −0.33 to −0.12 eV. Within 1.5 eV of the Fermi level it is lowest (0.19) at the upper end of that range.", "The remaining notes are on the crystal's structure and ground state.", "Spin–orbit coupling takes the ground state's density of states at the Fermi level from 0.57 to 1.41 per eV per atom. So large a change may come from a sharp peak, and is then unreliable."]}, "run_times": {"this_property": ["Our DFT code, r²SCAN single point with density of states (6 atoms, 8×8×8 k-mesh, 2,940-point k-mesh for the density of states): 30 s on 16 vCPUs (Intel Xeon)."]}}